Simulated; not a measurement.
{"formula": "Mg7Al22O40", "space_group": "Cm", "property": "spin–orbit splittings at the band edges", "method": {"name": "r²SCAN with spin–orbit coupling", "program": "dft", "known_error": "In our tests on 11 semiconductors with no atom heavier than tellurium, r²SCAN's split-off energies were typically 5% under the measured ones (in Carrier and Wei, arXiv:cond-mat/0403409), while its gaps are usually too narrow, and its spin splittings have had only one test against measurement (Sakano et al., arXiv:1205.3005)."}, "notes": ["The bands, and so the gap, were made self-consistent with spin–orbit coupling, with no atom moved.", "Coordinates of k are in the reciprocal axes of the conventional cell.", "The remaining notes are on the crystal's structure and ground state.", "The gap in r²SCAN is typically 20 to 30% too narrow, by our tests."], "structure": {"cell": {"a": 9.82, "b": 5.678, "c": 23.395, "beta": 98.23}, "sites": [["Mg", "2a", 0, 0, 0], ["Mg", "2a", 0.0557, 0, 0.1555], ["Mg", "2a", 0.1253, 0, 0.8774], ["Mg", "2a", 0.2491, 0, 0.7523], ["Mg", "2a", 0.4055, 0, 0.2057], ["Mg", "2a", 0.6557, 0, 0.9549], ["Mg", "2a", 0.7177, 0, 0.6749], ["Al", "2a", 0.1438, 0, 0.3868], ["Al", "2a", 0.1829, 0, 0.5999], ["Al", "2a", 0.3281, 0, 0.9783], ["Al", "2a", 0.4617, 0, 0.3589], ["Al", "2a", 0.5039, 0, 0.5732], ["Al", "2a", 0.5293, 0, 0.08], ["Al", "2a", 0.5886, 0, 0.7994], ["Al", "2a", 0.7308, 0, 0.1802], ["Al", "2a", 0.8008, 0, 0.4087], ["Al", "2a", 0.853, 0, 0.5509], ["Al", "2a", 0.918, 0, 0.774], ["Al", "2a", 0.9313, 0, 0.2822], ["Al", "4b", 0.0751, 0.2511, 0.4801], ["Al", "4b", 0.1819, 0.2521, 0.2818], ["Al", "4b", 0.2797, 0.249, 0.0797], ["Al", "4b", 0.3724, 0.2452, 0.8781], ["Al", "4b", 0.4668, 0.2542, 0.6763], ["O", "2a", 0.0531, 0, 0.7219], ["O", "2a", 0.0862, 0, 0.242], ["O", "2a", 0.1587, 0, 0.5241], ["O", "2a", 0.196, 0, 0.0334], ["O", "2a", 0.2739, 0, 0.3307], ["O", "2a", 0.2851, 0, 0.835], ["O", "2a", 0.3772, 0, 0.1233], ["O", "2a", 0.3719, 0, 0.6268], ["O", "2a", 0.4621, 0, 0.9262], ["O", "2a", 0.4906, 0, 0.4329], ["O", "2a", 0.5584, 0, 0.7213], ["O", "2a", 0.6011, 0, 0.2359], ["O", "2a", 0.6645, 0, 0.5272], ["O", "2a", 0.6827, 0, 0.0396], ["O", "2a", 0.7746, 0, 0.8254], ["O", "2a", 0.7809, 0, 0.3285], ["O", "2a", 0.862, 0, 0.1298], ["O", "2a", 0.8755, 0, 0.6279], ["O", "2a", 0.9608, 0, 0.9163], ["O", "2a", 0.9872, 0, 0.4287], ["O", "4b", 0.0106, 0.2405, 0.8244], ["O", "4b", 0.0349, 0.2359, 0.3286], ["O", "4b", 0.1037, 0.2604, 0.626], ["O", "4b", 0.1392, 0.2774, 0.1298], ["O", "4b", 0.2119, 0.2508, 0.4273], ["O", "4b", 0.2424, 0.2292, 0.9293], ["O", "4b", 0.3236, 0.2777, 0.2362], ["O", "4b", 0.3335, 0.2712, 0.7236], ["O", "4b", 0.4231, 0.2243, 0.034], ["O", "4b", 0.4352, 0.248, 0.5275]], "relaxed_in": "r²SCAN", "starting_structure": "a calculated one from the Materials Project"}, "values": {"r²SCAN_gap_without_the_coupling_eV": 4.56, "r²SCAN_gap_with_the_coupling_eV": 4.56, "valence_top_at": "near k = (0, 0.17, 0.5)", "conduction_bottom_at": "Γ", "valence_spin_splitting_meV": 2, "conduction_spin_splitting_meV": 0, "conduction_spin_splitting_coefficient_α_eV_Å": "under 0.05"}, "ground_state": {"method": "r²SCAN", "program": "dft", "energy_above_hull_meV_per_atom": 41, "magnetic_order": "none"}, "notes_on_the_results": {"notes": ["Without the coupling, neither edge is a threefold level that lies clear of the other bands, so no split-off energy is given.", "Spins at the valence edge: the band's two branches lie 1.7 meV apart. The edge lies 0.184 Å⁻¹ from the zone-boundary point k = (0, 0, 0.5), where time reversal makes them meet, and 5.4 meV higher than the band there. That is more than the splitting, so the edge has been moved by something else, and no linear coefficient describes it.", "Spins at the conduction edge: the band's two branches lie within 1 meV of each other. Near Γ they have no splitting that is linear in k, or one with a coefficient under 0.05 eV Å."]}, "run_times": {"this_property": ["r²SCAN+SOC single point with band energies (69 atoms, 16 k-points, with a search for the band edges over many further k-points): 5.0 min on 16 vCPUs (AMD EPYC)."]}}